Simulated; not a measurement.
{"material": "amorphous SiO₂/largely crystalline HfO₂ with an oxide layer of 75% Lu and 25% Sn", "family": "dipole layers between amorphous silica and largely crystalline hafnia", "design": {"dopant": "Sn", "codopant": "Lu", "share": 75}, "added_cations_1e14_per_cm2": {"Lu": 5.44, "Sn": 1.81}, "method": "Learned potentials made this structure. NEP89 quenched the two films, and PET-MAD relaxed them, and then, with every mass set to 25 u, melted the middle of the stack at 5000 K, held it at 3200 K for 4.5 ps, cooled it to 1400 K in 9 ps and then to 100 K, and relaxed it. r²SCAN at 500 eV (PAW, Γ point, dipole correction) then relaxed it for up to 12 steps, towards 0.12 eV/Å. Atoms tagged 0 stayed where the potentials put them, and those tagged 2 moved as one body. The undoped stacks' and crystalline oxides' values were calculated beforehand in the DFT code, with the same PAW files. A threshold shift is the vacuum step of a blank, which is the same stack with a layer of HfO₂, less this stack's.", "check_against_measurements": "This method missed its check: for six elements, differences between mean shifts were 0.32 V off, where 0.25 was allowed and predicting no change gives 0.44. That supports a large change's direction, and not its size. The other quantities are unchecked. No measured shift was compared for Lu. No measured shift was compared for Sn.", "limits": "There is no silicon channel, gate metal or fixed charge, and the layer was put at the interface by hand. The potentials have no explicit long-range electrostatics. PET-MAD's energies favour large dipoles more than r²SCAN's do, so it probably exaggerates differences between layers. The slab's free faces can set its gap. The melt's height is fixed by an assumed volume for each oxide, which the added thickness mostly repeats.", "note": "This is one small glass. Its step scatters from glass to glass by 0.6 to 1.2 V, depending on the layer, so only the mean of many is a prediction. A state's shares are as the DFT code divides it among the atoms, and another division would give other shares.", "zero_of_the_shifts": "The blank only adds HfO₂ to HfO₂, which should shift nothing, yet its vacuum step lies 0.26 ± 0.05 V from that of the stack with no layer, for an unknown cause. So the zero of these shifts is unsure by about that much, and those from the blank were mostly more negative than the measured ones.", "threshold_shift_of_all_cells_V": {"mean": -0.332, "standard_error": 0.072, "cells": 120, "mean_from_the_stack_with_no_layer": -0.061}, "r2SCAN": {"vacuum_step_hafnia_less_silica_eV": -1.524, "slab_gap_eV": 3.574, "highest_filled_state_shares": {"O": 0.92, "Si": 0.03, "Hf": 0.0, "Lu": 0.04, "Sn": 0.0}, "lowest_empty_state_shares": {"O": 0.59, "Si": 0.04, "Hf": 0.08, "Lu": 0.1, "Sn": 0.19}, "threshold_shift_V": -0.475, "largest_force_left_eV_per_angstrom": 0.435, "dopants": {"Lu": {"effective_coordination_number": 4.83, "oxygen_bond_angstrom": 2.178, "share_of_its_oxygens_on_Si": 0.33, "share_of_its_oxygens_on_Hf": 0.62}, "Sn": {"effective_coordination_number": 4.56, "oxygen_bond_angstrom": 2.004, "share_of_its_oxygens_on_Si": 0.5, "share_of_its_oxygens_on_Hf": 0.5}}, "Si_O_Si_bridges": 41, "oxygens_on_one_Si": 14, "O_O_bonds": 0}, "HSE06_on_that_structure": {"vacuum_step_hafnia_less_silica_eV": -1.61, "slab_gap_eV": 4.705}, "structure_from_the_learned_potentials": {"cell_angstrom": [10.5, 10.5, 29.0], "elements": "O O O O Si O O Si O O O Si O O Si O O Si O O O O O O O O O O Si O Si O Si O O Si O Si O O O O Si O Si O O Si O O Si Si Si O O Si O O O O O Si Si O Si Si O Si Si Si O O O O O O O O O O O Hf Hf O Hf Hf O O O O O O O O O O O O O Hf O Hf O Hf O O O Hf O O O O Hf O O O O O Hf O Hf O Hf Hf Hf Hf Hf Hf Hf Hf O O O Hf Hf O O Hf O O O Hf O Hf O O O O O Lu O Sn O O Lu O O O Lu Lu O Sn O Lu Lu", "tags": "101111010100111100110011010010011000100010010101010101110000000101001001112111112221212111222121222222121211122211112212112111112122122222221112111111111111111111111", "positions_angstrom": [[0.951, 1.454, 10.166], [8.316, 8.392, 5.407], [2.373, 3.752, 10.886], [0.182, 10.361, 12.303], [0.837, 1.248, 11.769], [8.076, 4.144, 11.964], [6.318, 6.711, 5.228], [3.907, 3.594, 10.424], [1.421, 1.264, 5.482], [6.046, 0.145, 10.36], [6.534, 1.057, 5.907], [5.37, 5.598, 5.92], [3.687, 9.946, 10.083], [4.253, 4.93, 9.464], [7.041, 9.651, 11.114], [1.889, 2.771, 14.82], [9.181, 1.003, 5.548], [1.27, 0.757, 8.779], [7.426, 0.052, 12.414], [6.974, 2.096, 13.847], [0.269, 9.429, 5.683], [5.67, 9.144, 5.715], [6.702, 8.255, 11.97], [3.277, 7.528, 8.926], [2.613, 5.385, 7.523], [4.238, 7.91, 12.868], [7.86, 4.992, 8.084], [8.038, 2.604, 7.265], [2.622, 7.609, 12.718], [3.978, 0.631, 5.683], [2.709, 4.539, 6.139], [6.37, 6.01, 12.639], [2.617, 8.751, 9.807], [3.137, 3.019, 6.436], [5.168, 0.045, 7.98], [8.206, 8.943, 8.307], [1.379, 9.609, 9.183], [0.126, 0.5, 6.066], [1.202, 4.577, 5.547], [2.591, 0.856, 7.852], [2.281, 1.462, 12.46], [9.595, 8.329, 7.729], [6.825, 8.054, 5.99], [2.403, 6.094, 13.147], [2.78, 1.459, 6.351], [4.312, 2.11, 9.672], [8.992, 4.563, 5.745], [5.749, 7.43, 13.115], [10.44, 6.802, 5.754], [4.77, 3.609, 11.79], [10.389, 5.257, 6.227], [0.419, 9.628, 13.773], [3.793, 6.082, 8.364], [9.568, 8.854, 14.236], [9.592, 3.667, 9.896], [6.418, 0.593, 13.598], [3.939, 5.173, 5.251], [8.042, 10.459, 7.742], [7.034, 8.044, 7.618], [0.086, 0.824, 7.678], [4.993, 6.322, 7.321], [9.786, 8.22, 6.113], [7.77, 4.099, 6.735], [8.074, 9.063, 9.965], [9.235, 4.966, 8.954], [4.732, 0.533, 9.483], [6.305, 4.276, 6.076], [5.329, 0.082, 6.357], [9.591, 3.778, 11.517], [7.97, 1.132, 6.63], [10.423, 5.112, 7.862], [2.202, 8.028, 11.2], [6.84, 10.392, 15.032], [7.303, 0.215, 19.831], [5.863, 7.171, 23.718], [7.33, 3.717, 19.835], [10.078, 1.902, 18.239], [4.822, 8.779, 18.107], [6.554, 4.351, 15.299], [4.792, 1.956, 18.086], [8.626, 1.92, 21.955], [1.906, 8.917, 23.344], [4.492, 0.168, 22.245], [4.818, 0.157, 20.074], [9.74, 3.67, 22.244], [3.462, 7.22, 18.519], [5.904, 5.414, 21.762], [7.537, 2.015, 17.991], [10.046, 7.162, 20.092], [5.046, 5.784, 17.729], [8.305, 7.166, 23.77], [3.054, 0.167, 23.768], [3.377, 5.418, 21.956], [10.047, 5.434, 18.205], [0.613, 7.17, 23.716], [2.231, 8.716, 18.019], [5.863, 3.667, 23.719], [0.656, 8.916, 21.759], [3.054, 3.667, 23.772], [1.905, 5.417, 23.344], [8.305, 0.167, 23.768], [7.158, 8.916, 23.345], [2.389, 5.534, 18.085], [1.906, 1.915, 23.344], [10.028, 3.676, 20.111], [0.654, 5.418, 21.758], [7.549, 5.318, 17.898], [8.802, 0.206, 18.488], [7.295, 7.23, 19.633], [3.377, 1.919, 21.955], [8.628, 8.917, 21.955], [8.625, 5.418, 21.954], [6.489, 6.039, 16.234], [2.053, 3.618, 19.831], [2.075, 7.178, 20.03], [9.13, 0.459, 16.328], [8.304, 3.669, 23.772], [5.904, 1.909, 21.762], [6.152, 5.42, 19.61], [0.653, 1.909, 21.76], [6.07, 1.943, 19.6], [2.042, 0.203, 19.66], [7.156, 1.916, 23.346], [6.111, 9.019, 19.588], [0.955, 8.924, 19.621], [0.998, 5.428, 19.662], [8.865, 7.146, 18.379], [8.862, 3.7, 18.463], [4.491, 3.669, 22.248], [1.0, 1.893, 19.687], [3.054, 7.167, 23.769], [5.905, 8.915, 21.762], [10.04, 0.148, 20.124], [9.742, 0.168, 22.243], [7.157, 5.417, 23.346], [3.377, 8.918, 21.955], [0.614, 3.669, 23.714], [4.492, 7.169, 22.245], [5.864, 0.169, 23.718], [0.613, 0.168, 23.716], [9.965, 8.909, 18.179], [0.526, 1.903, 16.188], [8.253, 7.21, 16.298], [9.742, 7.168, 22.243], [6.096, 7.438, 14.713], [7.508, 9.22, 17.761], [4.783, 7.083, 20.108], [3.508, 0.292, 15.927], [10.346, 5.06, 12.206], [7.634, 2.168, 15.858], [9.463, 3.18, 16.149], [8.238, 9.165, 15.76], [10.365, 2.51, 12.215], [4.829, 0.622, 13.356], [6.292, 3.939, 13.057], [4.798, 3.814, 19.986], [1.734, 8.663, 13.643], [1.964, 2.073, 17.639], [1.761, 4.171, 12.812], [3.446, 3.651, 18.231], [8.987, 6.199, 9.974], [3.005, 1.019, 14.261], [0.891, 0.326, 14.798], [8.435, 6.354, 11.873], [3.537, 0.095, 17.99]]}, "structure_after_r2SCAN": {"cell_angstrom": [10.5, 10.5, 29.0], "elements": "O O O O Si O O Si O O O Si O O Si O O Si O O O O O O O O O O Si O Si O Si O O Si O Si O O O O Si O Si O O Si O O Si Si Si O O Si O O O O O Si Si O Si Si O Si Si Si O O O O O O O O O O O Hf Hf O Hf Hf O O O O O O O O O O O O O Hf O Hf O Hf O O O Hf O O O O Hf O O O O O Hf O Hf O Hf Hf Hf Hf Hf Hf Hf Hf O O O Hf Hf O O Hf O O O Hf O Hf O O O O O Lu O Sn O O Lu O O O Lu Lu O Sn O Lu Lu", "tags": "101111010100111100110011010010011000100010010101010101110000000101001001112111112221212111222121222222121211122211112212112111112122122222221112111111111111111111111", "positions_angstrom": [[1.021, 1.6, 10.086], [8.316, 8.392, 5.407], [2.427, 3.872, 10.641], [0.611, 10.647, 12.307], [1.164, 1.534, 11.684], [8.413, 4.416, 12.113], [6.318, 6.711, 5.228], [3.991, 3.651, 10.355], [1.421, 1.264, 5.482], [6.124, 0.085, 10.29], [6.534, 1.057, 5.907], [5.37, 5.598, 5.92], [3.699, 10.009, 10.06], [4.394, 4.962, 9.413], [7.331, 9.891, 11.045], [2.504, 3.251, 14.434], [9.181, 1.003, 5.548], [1.27, 0.757, 8.779], [7.872, 0.552, 12.039], [7.29, 2.424, 13.728], [0.269, 9.429, 5.683], [5.67, 9.144, 5.715], [7.162, 8.656, 12.141], [3.275, 7.538, 8.923], [2.613, 5.385, 7.523], [4.593, 8.164, 12.426], [7.86, 4.992, 8.084], [8.038, 2.604, 7.265], [2.987, 7.885, 12.628], [3.978, 0.631, 5.683], [2.709, 4.539, 6.139], [6.655, 6.303, 12.364], [2.646, 8.797, 9.782], [3.137, 3.019, 6.436], [5.168, 0.045, 7.98], [8.206, 8.943, 8.307], [1.372, 9.634, 9.209], [0.126, 0.5, 6.066], [1.202, 4.577, 5.547], [2.591, 0.856, 7.852], [2.682, 1.698, 12.184], [9.595, 8.329, 7.729], [6.825, 8.054, 5.99], [2.796, 6.414, 13.194], [2.78, 1.459, 6.351], [4.471, 2.156, 9.712], [8.992, 4.563, 5.745], [6.045, 7.705, 12.919], [10.44, 6.802, 5.754], [4.687, 3.854, 11.845], [10.389, 5.257, 6.227], [1.071, 10.018, 13.75], [3.793, 6.082, 8.364], [10.298, 9.207, 14.29], [9.641, 3.735, 9.949], [6.872, 0.914, 13.32], [3.939, 5.173, 5.251], [8.042, 10.459, 7.742], [7.034, 8.044, 7.618], [0.086, 0.824, 7.678], [4.993, 6.322, 7.321], [9.786, 8.22, 6.113], [7.77, 4.099, 6.735], [8.252, 9.108, 9.94], [9.235, 4.966, 8.954], [4.799, 0.55, 9.487], [6.305, 4.276, 6.076], [5.329, 0.082, 6.357], [9.874, 4.001, 11.534], [7.97, 1.132, 6.63], [10.423, 5.112, 7.862], [2.244, 8.115, 11.199], [7.254, 10.462, 14.569], [8.092, 0.884, 19.487], [6.693, 7.84, 23.306], [8.138, 4.352, 19.507], [10.82, 2.521, 17.843], [5.578, 9.407, 17.697], [7.14, 4.809, 15.004], [5.567, 2.63, 17.687], [9.455, 2.588, 21.544], [2.735, 9.585, 22.933], [5.322, 0.837, 21.833], [5.606, 0.816, 19.647], [10.569, 4.339, 21.833], [4.206, 7.884, 18.13], [6.734, 6.083, 21.35], [8.286, 2.685, 17.629], [10.829, 7.823, 19.659], [5.733, 6.311, 17.441], [9.135, 7.835, 23.359], [3.883, 0.836, 23.357], [4.206, 6.087, 21.545], [10.796, 6.08, 17.787], [1.442, 7.838, 23.305], [2.972, 9.382, 17.604], [6.693, 4.336, 23.308], [1.485, 9.585, 21.348], [3.883, 4.336, 23.36], [2.735, 6.086, 22.932], [9.134, 0.836, 23.357], [7.987, 9.585, 22.934], [3.115, 6.206, 17.674], [2.735, 2.584, 22.933], [10.845, 4.336, 19.694], [1.483, 6.087, 21.346], [8.283, 5.883, 17.544], [9.53, 0.868, 18.116], [8.078, 7.861, 19.218], [4.206, 2.588, 21.544], [9.457, 9.586, 21.544], [9.455, 6.087, 21.543], [7.076, 6.525, 15.939], [2.85, 4.286, 19.437], [2.852, 7.854, 19.63], [9.665, 1.134, 15.886], [9.134, 4.338, 23.36], [6.733, 2.578, 21.351], [6.94, 6.044, 19.255], [1.483, 2.577, 21.349], [6.846, 2.6, 19.21], [2.821, 0.867, 19.252], [7.986, 2.584, 22.935], [6.877, 9.659, 19.178], [1.701, 9.588, 19.187], [1.77, 6.09, 19.244], [9.615, 7.759, 17.96], [9.626, 4.346, 18.096], [5.32, 4.338, 21.837], [1.79, 2.559, 19.271], [3.883, 7.836, 23.358], [6.734, 9.584, 21.35], [10.829, 0.793, 19.705], [10.572, 0.837, 21.831], [7.986, 6.086, 22.935], [4.206, 9.586, 21.543], [1.443, 4.338, 23.302], [5.321, 7.838, 21.834], [6.693, 0.837, 23.306], [1.442, 0.837, 23.305], [10.668, 9.552, 17.738], [1.202, 2.507, 15.844], [8.69, 7.819, 15.968], [10.572, 7.837, 21.831], [6.197, 7.637, 14.523], [8.188, 9.922, 17.439], [5.577, 7.758, 19.702], [4.357, 1.026, 15.562], [10.683, 5.332, 12.032], [8.308, 2.933, 15.518], [10.192, 3.85, 15.784], [8.824, 9.784, 15.485], [10.707, 2.771, 12.236], [5.311, 0.915, 12.92], [6.464, 4.248, 12.903], [5.592, 4.449, 19.613], [2.391, 9.081, 13.593], [2.697, 2.755, 17.237], [2.199, 4.519, 12.618], [4.23, 4.326, 17.84], [9.031, 6.262, 9.898], [3.614, 1.458, 13.904], [1.606, 0.769, 14.684], [8.803, 6.632, 11.812], [4.325, 0.746, 17.616]]}, "run_times": ["melt and quench of 2 cells with the learned potential PET-MAD, 64 runs (165 atoms): 3,863 to 7,156 s each on 4 vCPUs (AMD EPYC).", "r²SCAN relaxation, 128 runs (165 atoms): 141 to 1,082 s each on 16 vCPUs (AMD EPYC, Intel Xeon).", "HSE06 single point, 4 runs (165 atoms): 471 to 678 s each on 16 vCPUs (AMD EPYC)."]}